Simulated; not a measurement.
{"formula": "C6H15N3O9", "space_group": "P2_1", "property": "relaxed structure and formation energy", "method": {"name": "r²SCAN+rVV10", "program": "dft", "known_error": "On molecular and organic crystals with hydrogen in our tests, none with a Hubbard U, it put 14 formation energies 0.1 eV per atom below their measured enthalpies, and made volumes 5% too small, on average. Its competing phases and elements may have used any of our builds. Put on one zero, their energies agreed within 0.13 meV per atom in nine of ten, but about one magnetic run in fifty ended in another state."}, "notes": ["The hull is built from a list of measured and predicted phases of these elements, in the same method. Most of those were relaxed by a learned potential and then loosely by DFT, which in a few left the potential's cell as it was.", "The formation energy leaves out zero-point energy, which matters with so much hydrogen, and in our tests those of compounds rich in N–H bonds lay 0.06 to 0.19 eV per atom below their measured enthalpies.", "The cohesive energy is relative to free atoms, and not to free molecules.", "An organic compound can lie far above the hull and still keep, since its bonds change only over high barriers.", "The groups are judged by their atoms' distances, and leave out bonds to metals.", "A label such as C1 counts that element's sites, in the structure's order.", "The formation energy is relative to graphite, H₂ molecules, O₂ molecules and N₂ molecules.", "Our list of phases has no other structure of this formula, so none was compared.", "In a crystal of molecules, the gap in r²SCAN+rVV10 was typically 35 to 45% narrower than by G₀W₀ in our tests."], "structure": {"cell": {"a": 5.847, "b": 8.011, "c": 11.343, "beta": 99.74}, "sites": [["C", "2a", 0.0478, 0, 0.3626], ["C", "2a", 0.2329, 0.8892, 0.4337], ["C", "2a", 0.3001, 0.15, 0.8502], ["C", "2a", 0.3552, 0.1822, 0.9837], ["C", "2a", 0.3897, 0.6492, 0.966], ["C", "2a", 0.4601, 0.8988, 0.3846], ["H", "2a", 0.0332, 0.1184, 0.0251], ["H", "2a", 0.139, 0.5163, 0.8013], ["H", "2a", 0.1145, 0.9357, 0.5943], ["H", "2a", 0.1151, 0.17, 0.8179], ["H", "2a", 0.1696, 0.7605, 0.4275], ["H", "2a", 0.222, 0.9524, 0.0324], ["H", "2a", 0.2564, 0.0981, 0.1382], ["H", "2a", 0.2304, 0.9173, 0.8195], ["H", "2a", 0.3303, 0.0605, 0.5721], ["H", "2a", 0.2918, 0.328, 0.4884], ["H", "2a", 0.3186, 0.3125, 0.002], ["H", "2a", 0.3844, 0.8605, 0.6136], ["H", "2a", 0.3977, 0.2397, 0.8066], ["H", "2a", 0.4206, 0.8743, 0.2888], ["H", "2a", 0.4655, 0.5238, 0.6025], ["O", "2a", 0.0079, 0.958, 0.25], ["O", "2a", 0.0474, 0.6126, 0.5915], ["O", "2a", 0.0683, 0.3628, 0.177], ["O", "2a", 0.1793, 0.449, 0.3599], ["O", "2a", 0.2407, 0.716, 0.0179], ["O", "2a", 0.3518, 0.5554, 0.8752], ["O", "2a", 0.3678, 0.9867, 0.8216], ["O", "2a", 0.3653, 0.2497, 0.2869], ["O", "2a", 0.3759, 0.2788, 0.5623], ["N", "2a", 0.204, 0.3539, 0.2734], ["N", "2a", 0.2055, 0.0787, 0.0483], ["N", "2a", 0.2686, 0.9389, 0.5615]], "relaxed_in": "r²SCAN+rVV10", "before_relaxation": {"source": "a measured one from the Crystallography Open Database", "space_group": "P2_1", "cell": {"a": 5.929, "b": 8.195, "c": 11.503, "beta": 100.06}, "sites": [["C", "2a", 0.0427, 0, 0.3623], ["C", "2a", 0.2213, 0.8886, 0.4321], ["C", "2a", 0.3054, 0.154, 0.8545], ["C", "2a", 0.3617, 0.1831, 0.986], ["C", "2a", 0.3858, 0.6493, 0.9634], ["C", "2a", 0.4435, 0.8889, 0.3831], ["H", "2a", 0.0667, 0.1098, 0.024], ["H", "2a", 0.1147, 0.5057, 0.7813], ["H", "2a", 0.1313, 0.9313, 0.5866], ["H", "2a", 0.1434, 0.1733, 0.8272], ["H", "2a", 0.1604, 0.7771, 0.4269], ["H", "2a", 0.2332, 0.9781, 0.0353], ["H", "2a", 0.2486, 0.1024, 0.1265], ["H", "2a", 0.2485, 0.9341, 0.8253], ["H", "2a", 0.3111, 0.0416, 0.5646], ["H", "2a", 0.3229, 0.3135, 0.5002], ["H", "2a", 0.3314, 0.2983, 0.0003], ["H", "2a", 0.3664, 0.874, 0.5998], ["H", "2a", 0.3904, 0.2306, 0.8144], ["H", "2a", 0.4099, 0.8652, 0.2993], ["H", "2a", 0.4887, 0.4969, 0.6072], ["O", "2a", 0.005, 0.9629, 0.251], ["O", "2a", 0.0492, 0.6081, 0.5915], ["O", "2a", 0.0807, 0.3712, 0.1785], ["O", "2a", 0.1846, 0.4507, 0.3593], ["O", "2a", 0.2392, 0.7162, 0.0119], ["O", "2a", 0.3504, 0.5544, 0.8761], ["O", "2a", 0.3601, 0.9933, 0.8253], ["O", "2a", 0.3677, 0.2568, 0.2877], ["O", "2a", 0.3967, 0.2731, 0.5602], ["N", "2a", 0.2112, 0.3603, 0.2735], ["N", "2a", 0.2126, 0.0834, 0.0493], ["N", "2a", 0.2616, 0.9389, 0.5585]]}}, "values": {"formation_energy_eV_per_atom": -0.617, "energy_above_hull_meV_per_atom": 260, "cohesive_energy_eV_per_atom": 4.29, "band_gap_eV": 3.95, "gap_is_direct": true, "least_direct_gap_eV": 3.95, "density_g_per_cm3": 1.73, "volume_Å3_per_atom": 7.93, "magnetic_order": "none", "covalent_groups_of_non_metals_per_formula_unit": {"C3H8NO3": 1, "C3H7NO3": 1, "NO3": 1}, "dimensions_of_bonding": 0, "is_polar": true, "nearest_neighbours_Å": {"H–O": 0.97, "H–N": 1.02, "C–H": 1.09, "C–O": 1.22, "O–N": 1.24}, "neighbours": {"C1 and C5": "2 O at 1.22 to 1.30 Å (126 to 127° apart) and 1 C at 1.52 to 1.53 Å", "C2 and C4": "1 H at 1.09 Å, 1 N at 1.48 to 1.49 Å and 2 C at 1.52 to 1.53 Å", "C3 and C6": "2 H at 1.09 Å (108° apart), 1 O at 1.42 Å and 1 C at 1.52 to 1.53 Å (O–C–C 111 to 112°)", "H1, H3, H6, H9 and H12": "1 N at 1.03 to 1.05 Å, facing 1 O at 1.78 to 1.91 Å (N–H···O 166 to 174°)", "H2": "2 O at 1.06 and 1.41 Å (167° apart)", "H4, H5, H11, H13, H14 and H15": "1 C at 1.09 Å", "H7": "1 N at 1.02 Å, facing 1 O at 2.09 Å (N–H···O 153°)", "H8 and H10": "1 O at 0.97 to 0.98 Å, facing 1 O at 1.78 to 1.81 Å (O–H···O 159 to 169°)", "O1, O7 and O9": "1 H at 0.97 to 1.06 Å and 1 C at 1.30 to 1.42 Å", "O2 and O5": "1 C at 1.22 to 1.25 Å", "O3, O4 and O8": "1 N at 1.24 to 1.27 Å", "O6": "1 C at 1.26 Å and 1 H at 1.41 Å", "N1": "3 O (1 at 1.24, 1 at 1.25 and 1 at 1.27 Å)", "N2 and N3": "3 H at 1.02 to 1.05 Å and 1 C at 1.48 to 1.49 Å"}, "lowest_mixture_of_other_formulas": [{"formula": "NH4HCO3", "space_group": "Pccn", "share_of_atoms": 0.909, "formation_energy_eV_per_atom": -0.965, "structure_is_from": "the Materials Project"}, {"formula": "C", "share_of_atoms": 0.091}], "energy_above_that_mixture_meV_per_atom": 260}, "measured": ["Measured at an unlisted temperature: a = 5.929 Å, b = 8.195 Å, c = 11.503 Å and β = 100.06° (Ravikumar et al., Acta Crystallographica E, 2001; COD 2200489). The relaxed volume is 4.8% smaller. In the measured cell, the relaxed fractional coordinates put every atom but H within 0.15 Å of its measured place, and every H within 0.27 Å. A measured place of H is often rough, above all where it was found with X-rays, which hardly see H and put it too near the atom that it is bonded to.", "Measured: volume 8.34 Å³/atom (293 K, diffraction)."], "notes_on_the_results": {"notes": ["DFT reaches this structure both by itself and after a learned potential has taken the relaxation's first steps. No distortion of lower symmetry was looked for, except any that an order of spins or orbitals brings, so the crystal may be unstable against one.", "The strongest bonds, judged by their lengths, form separate C₆H₁₅O₆N₂ and NO₃ groups, and the shortest contact between those is H–O at 1.78 Å. That joins two of one kind of part, and not parts of different kinds. Between atoms other than H it is O–O at 2.74 Å.", "No moments survive from a start with parallel spins.", "The band gap is direct, at the zone-boundary point k = (0.5, 0, −0.5). The valence bands are as high at the zone-boundary point k = (0.5, 0, 0), to within 0.01 eV. Here k is in the reciprocal axes of the conventional cell."]}, "run_times": {"relaxation_and_ground_state": ["The learned potential PET-MAD, first guess at the structure, which DFT may not use (66 atoms): 54 s on 4 vCPUs (AMD EPYC).", "r²SCAN+rVV10 single point, 2 runs (66 atoms, 16 k-points, spin-polarised): 13 to 25 s each on 16 vCPUs.", "r²SCAN+rVV10 relaxation, 4 runs (66 atoms): from 16 s (12 k-points, 8 steps) to 47 s (16 k-points, 14 steps) on 16 vCPUs, summing to 1.8 min.", "r²SCAN+rVV10 single point with band energies, 3 runs (66 atoms, 24 k-points): from 35 s (bands at 16 k-points) to 51 s (bands at 52 k-points) on 16 vCPUs (Intel Xeon), summing to 2.1 min.", "Together these used 75 vCPU-minutes."]}}